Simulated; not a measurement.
{"formula": "Ti4Fe7Ge6", "space_group": "Im-3m", "property": "orbital make-up of the electronic states", "method": {"name": "r²SCAN, with Löwdin's projections of the states", "program": "our DFT code", "known_error": "In our tests on 61 crystals, our DFT code and VASP agreed within 0.05 eV on a centre and 1 point on a share nine times in ten, but another choice of orbitals often changes a share by 10 to 60% of itself, and typically moves a centre by 0.1 eV, or by 0.3 for an early metal's d and 0.7 for a metal's p."}, "notes": ["Our DFT code projects the states on free atoms' orbitals, made orthogonal by Löwdin's method, and our own script averages over energy, so counts and shares are approximate.", "A shell's centre is the mean energy of the middle 80% of its filled states, over all its element's atoms, and its marks are the means around their 10% and 90% points. Its count includes its share of the bonds, so a formally empty shell has one too.", "Energies are from the Fermi level, and states are counted down to −12 eV, or −17 for Ti 3d, Ge 4s and Ge 4p. A shell may have gaps between its marks, so its centre is a mean and needn't be a level. Weight in a distant band can pull a mark far out, and the centre too.", "Densities of states are of both spins, and are converged to about 5%, except beside narrow peaks and in dips. Those at the Fermi level are averaged over about 0.1 eV, so beside a steep edge they take in its tail.", "The rest of the states lies in shells that aren't named, such as most elements' outer s, or in no orbital, as between the atoms. Most metals' empty p shells aren't projected on, so their neighbours' counts and shares take in part of that weight.", "The remaining notes are on the crystal's structure and ground state.", "r²SCAN puts the magnetic metals Cr, Fe and Co too low in energy beside many of their compounds, so one that has been made can seem unstable, most of all where that element is among its competing phases.", "r²SCAN can give a metal moments that are too large, or that the real one lacks, and can choose the wrong order."], "caution": "The crystal's structure or ground state is in some doubt; see the notes after the results.", "values": {"filled_shells": {"Ti 3d": {"electrons_per_atom": 3.0, "centre_eV": -1.98, "lower_mark_eV": -5.2, "upper_mark_eV": -0.4}, "Fe 3d": {"electrons_per_atom": 6.8, "centre_eV": -2.45, "lower_mark_eV": -4.4, "upper_mark_eV": -0.7}, "Ge 4s": {"electrons_per_atom": 1.4, "centre_eV": -9.4, "lower_mark_eV": -11.3, "upper_mark_eV": -4.7}, "Ge 4p": {"electrons_per_atom": 3.2, "centre_eV": -3.77, "lower_mark_eV": -6.7, "upper_mark_eV": -1.3}}, "states_at_the_fermi_level_per_eV_per_atom": 0.53, "mean_states_per_eV_per_atom_in_ranges_from_the_fermi_level": {"−1.5 to 0 eV": 0.84, "−0.3 to 0 eV": 0.62, "0 to 0.3 eV": 0.45, "0 to 1.5 eV": 0.77}, "shares_at_the_fermi_level_percent": {"Fe 3d": 56, "Ti 3d": 28, "Ge 4p": 9, "Ge 4s": 1, "the rest": 6}, "states_at_the_fermi_level_per_eV_per_atom_of_its_element": {"Ti 3d": 0.63, "Fe 3d": 0.72, "Ge 4s": 0.016, "Ge 4p": 0.14}}, "structure": {"cell": {"a": 7.753}, "sites": [["Ti", "8c", 0.25, 0.25, 0.25], ["Fe", "2a", 0, 0, 0], ["Fe", "12d", 0.25, 0, 0.5], ["Ge", "12e", 0.3072, 0, 0]], "relaxed_in": "r²SCAN", "starting_structure": "a guess, made by putting other elements into another crystal's structure, and relaxing or resizing it with learned potentials"}, "ground_state": {"method": "r²SCAN", "program": "our DFT code", "energy_above_hull_meV_per_atom": 103, "magnetic_order": "ferrimagnetic", "kind_of_order_is_decided_in_this_method": false}, "notes_on_the_results": {"notes": ["Within 1.5 eV of the Fermi level the density of states, per eV and atom and averaged over about 0.1 eV, is highest (1.38) at the upper end of that range. Within 1.5 eV of the Fermi level it is lowest (0.40) at +0.15 eV.", "The remaining notes are on the crystal's structure and ground state.", "The magnetic order is undecided, since the lowest states are too close to rank with confidence.", "In its magnetic order, a distortion strains the crystal by up to 0.5% and shifts atoms by up to 0.07 Å, which is averaged out in the structure that is given."]}, "run_times": {"this_property": ["Our DFT code, r²SCAN single point with density of states (17 atoms, 7×7×7 k-mesh, 12×12×12 k-mesh for the density of states, spin-polarised): 4.5 min on 16 vCPUs (Intel Xeon)."]}}